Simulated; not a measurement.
{"formula": "ZrRh4Zn2In", "space_group": "P4/mmm", "property": "orbital make-up of the electronic states", "method": {"name": "r²SCAN, with Löwdin's projections of the states", "program": "our DFT code", "known_error": "In our tests on 61 crystals, our DFT code and VASP agreed within 0.05 eV on a centre and 1 point on a share nine times in ten, but another choice of orbitals often changes a share by 10 to 60% of itself, and typically moves a centre by 0.1 eV, or by 0.3 for an early metal's d and 0.7 for a metal's p."}, "notes": ["Our DFT code projects the states on free atoms' orbitals, made orthogonal by Löwdin's method, and our own script averages over energy, so counts and shares are approximate.", "A shell's centre is the mean energy of the middle 80% of its filled states, over all its element's atoms, and its marks are the means around their 10% and 90% points. Its count includes its share of the bonds, so a formally empty shell has one too.", "In our tests against measurement (in arXiv:1505.05245 and arXiv:2007.11150), r²SCAN put the d states of Zn and Cd 1.6 to 3.2 eV too high.", "Energies are from the Fermi level, and states are counted down to −12 eV, or −17 for Zr 4d, Zn 3d, In 5s and In 5p. A shell may have gaps between its marks, so its centre is a mean and needn't be a level. Weight in a distant band can pull a mark far out, and the centre too.", "Densities of states are of both spins, and are converged to about 5%, except beside narrow peaks and in dips. Those at the Fermi level are averaged over about 0.1 eV, so beside a steep edge they take in its tail.", "The rest of the states lies in shells that aren't named, such as most elements' outer s, or in no orbital, as between the atoms. Most metals' empty p shells aren't projected on, so their neighbours' counts and shares take in part of that weight.", "These states are calculated without spin–orbit coupling, which would split In 5p."], "values": {"filled_shells": {"Zr 4d": {"electrons_per_atom": 2.9, "centre_eV": -3.07, "lower_mark_eV": -5.4, "upper_mark_eV": -1.0}, "Rh 4d": {"electrons_per_atom": 8.5, "centre_eV": -2.44, "lower_mark_eV": -4.4, "upper_mark_eV": -1.1}, "Zn 3d": {"electrons_per_atom": 10.0, "centre_eV": -7.05, "lower_mark_eV": -7.2, "upper_mark_eV": -6.5}, "In 5s": {"electrons_per_atom": 1.1, "centre_eV": -6.68, "lower_mark_eV": -8.5, "upper_mark_eV": -3.0}, "In 5p": {"electrons_per_atom": 2.4, "centre_eV": -3.72, "lower_mark_eV": -6.7, "upper_mark_eV": -0.9}}, "states_at_the_fermi_level_per_eV_per_atom": 0.2, "mean_states_per_eV_per_atom_in_ranges_from_the_fermi_level": {"−1.5 to 0 eV": 0.82, "−0.3 to 0 eV": 0.28, "0 to 0.3 eV": 0.17, "0 to 1.5 eV": 0.37}, "shares_at_the_fermi_level_percent": {"Rh 4d": 56, "Zr 4d": 12, "In 5p": 9, "Zn 3d": 1, "the rest": 21}, "states_at_the_fermi_level_per_eV_per_atom_of_its_element": {"Zr 4d": 0.2, "Rh 4d": 0.23, "Zn 3d": 0.005, "In 5s": 0.006, "In 5p": 0.15}}, "structure": {"cell": {"a": 4.38, "c": 6.291}, "sites": [["Zr", "1a", 0, 0, 0], ["Rh", "4i", 0, 0.5, 0.2516], ["Zn", "1b", 0, 0, 0.5], ["Zn", "1c", 0.5, 0.5, 0], ["In", "1d", 0.5, 0.5, 0.5]], "relaxed_in": "r²SCAN", "starting_structure": "a calculated one from the Open Quantum Materials Database"}, "ground_state": {"method": "r²SCAN", "program": "our DFT code", "energy_above_hull_meV_per_atom": 0, "magnetic_order": "none"}, "notes_on_the_results": {"notes": ["Within 1.5 eV of the Fermi level the density of states, per eV and atom and averaged over about 0.1 eV, is highest (1.69) at −1.25 eV. Within 1.5 eV of the Fermi level it is lowest (0.17) at +0.15 eV."]}, "run_times": {"this_property": ["Our DFT code, r²SCAN single point with density of states (8 atoms, 384 k-points, 2,475-point k-mesh for the density of states): 13 s on 16 vCPUs (AMD EPYC)."]}}